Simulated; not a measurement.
{"series": "Guests put into the same voids of amorphous TiN, in which only the guest changes", "guest": "Ta", "host": "amorphous TiN", "what": "One extra Ta atom, put in turn into each cell's roomiest void and the roomiest that lies 4.5 Å or more from that, and the lowest way that was found out of the place in which it comes to rest. That can be the site of a host atom, which it has pushed away. These are single hops, often uphill or with neighbours moving too, and not a path across the film.", "method": "Plane-wave PAW DFT in our DFT code, in neutral cells at the host's own lattice, with a Gaussian smearing of 0.1 eV and no vibrational terms. r²SCAN relaxed the atoms to about 0.025 eV/Å, and ran climbing-image elastic bands to 0.06, at the one k-point (¼, ¼, ¼) and without the program's default test that a top has only one unstable direction. Its energies are single points with a search for lower electronic states, on a shifted 2×2×2 mesh, with a smooth cutoff centred on 510 eV, and are extrapolated to no smearing. PBEsol and RPBE have the same structures, scaled to the host's volume in that functional, with no relaxation or search of their own, so a very low barrier can come out negative. They start from r²SCAN's state, or for a foreign guest from V to Ni afresh, with a moment on it.", "search": "The learned potential PET-MAD-S 1.6 let the guest fall, up to six times, to any lower state that it found within 2 Å or behind a barrier under 0.3 eV. It then pulled it in up to 16 directions until it rested in a well 2 Å or more away, and relaxed up to six of those paths. r²SCAN ran up to four of the lowest. From r²SCAN's start, another learned potential then made bands to up to 32 points around the guest, and r²SCAN ran up to three of the lowest. Where r²SCAN met a lower start, both searches proposed again from there, for up to six rounds in all. r²SCAN's lowest band from the last start that moves the guest 1.8 Å or more is given, with any that ends in a well preferred.", "definitions": "The solution energy is the cell's with the guest, less the host's and that of an atom of the guest's element. Where the host relaxed to a lower state once the guest was taken out, that state is the reference (host_settled_by_eV). The barrier is the path's top over its start, and the top over the element is the sum of those two. Any settling of the glass along the path counts in its top and end. Where the guest's resting place includes the chief moves of a still lower state, which the same cell reached once a guest was taken out in another run, that one is the reference (host_settled_in_another_run_by_eV). An element's reference is its crystal, relaxed in each functional: body-centred cubic Ta. A rate is (kT/h) exp(−barrier/kT), with that prefactor assumed, for a guest that is already at the start. It ignores the hop back, and so is no rate of diffusion. Neighbours lie within 0.45 Å of the sum of the two covalent radii. Charges and volumes are Bader's, and are null where the program warned of unstable basins at or beside the guest, and for Be, whose charges proved erratic. Moments are Hirshfeld's, and in a host that is otherwise no magnet a small one on the cell alone may be an artefact. atoms_near lists those within 3.6 Å of the guest, by their x, y and z from it in Å. band is at the one k-point, and gives each image's distance of the guest from its start in Å, and its energy in eV. Of the other bands, an unfinished one was usually stopped as too high, so its top is no saddle, and one to no well ends under 0.05 eV below its top. band's_warnings are the program's own codes. estimated_change_at_a_relaxed_volume_eV comes from the pressures and the bulk modulus, and isn't included in any value.", "lab_check": "This missed its check. It rests on three loose measurements of Cu's activation energy, with a mark of 25% on average. The last probably includes the energy of solution, and our mean top over the element is 58% under it. We found no value that we could use for amorphous Ta–N, Ta–Si–N, Ti–Si–N, W–N or a carbide. In 32 scored cases in metallic glasses the same barrier was on average 53% off, and too low in all. So these single hops' barriers and rates shouldn't be taken for those of long-range diffusion. No solution energy was checked.", "known_errors": "Sites differ, so in nitrides and carbides a case's mean solution energy has a standard error of about 0.24 eV (34% of its typical size), and its mean barrier one of 0.23 eV (18%). In other hosts those are 0.16 eV (26%) and 0.18 eV (16%). A missed path leaves a barrier too high, and a missed site leaves a solution energy too high and usually its barrier too low. A settling of the glass that no run exposed counts as binding, and leaves a solution energy too low. The later rounds of the search lowered the first round's top by over 0.1 eV in 161 of 791 voids. In 5% of hops the motion across the top is chiefly the host's, so the barrier of the guest's own step may differ. In 15 cases, a search twice as hard from another seed moved 90 solution energies by a mean of 0.24 eV (31% of their mean size): 22 down and 14 up by over 0.1 eV, and at worst by 2.0. It moved 88 barriers by a mean of 0.29 eV (22% of their mean size): 22 down and 24 up by over 0.1 eV, and at worst by 2.5. It moved those 15 cases' mean barriers by a mean of 0.16 eV (12% of their mean size). Going from the one k-point to the mesh moved 1309 barriers of voids and vacancies by a mean of 0.05 eV (5% of their mean size), and a 3×3×3 mesh then moved 16 voids' barriers by a mean of 0.02 eV (1% of their mean size). VASP's r²SCAN, on the same structures, differed from 23 barriers by a mean of 0.005 eV (0.5% of their mean size). The test of a top's order left 13 voids' barriers unchanged, 12 of them in metallic glasses. Three more, in trial cells of nitrides, gave no comparison, as the repeat found a lower start. No larger cell was tried.", "the_host": {"cells": "2 periodic cells with no surface, chosen from four or five for a low energy and no strong Bragg peak, though so small a cell can be partly ordered or demixed. Learned potentials quenched them from the melt (PET-MAD-S 1.6 at about 700 and 2000 K/ps), with springs to keep hot anions from pairing. The learned PET-MAD-S 1.6 annealed each briefly and kept whichever of 340 or more local disturbances, swaps of unlike atoms among them, lowered it, and r²SCAN relaxed it to about zero stress. Such a glass can still settle further, and a deposited film can be more porous, less pure or crystalline.", "atoms_in_a_cell": {"N": 60, "Ti": 60}, "in_r²SCAN_without_spin": {"density_g_cm3": 4.77, "one_cell's_rough_bulk_modulus_GPa": 200, "states_at_the_Fermi_level_per_eV_and_atom": 0.4, "mean_Bader_charges_e": {"N": -1.73, "Ti": 1.73}}}, "over_the_voids": {"solution_energy_eV": {"count": 4, "mean": {"PBEsol": -0.34, "RPBE": 0.23}, "r²SCAN's_range": [-0.3, 0.4], "r²SCAN's_standard_error": 0.15, "methods'_agreement_beyond_0.05_eV": {"on_each_member's_sign": {"agree": 1, "disagree": 2, "too_close_to_tell": 1}, "on_each_pair's_order": {"agree": 4, "disagree": 1, "too_close_to_tell": 1}}}, "barrier_eV": {"count": 4, "mean": {"r²SCAN": 2.08, "PBEsol": 1.96, "RPBE": 1.89}, "r²SCAN's_range": [3.09], "r²SCAN's_standard_error": 0.35, "methods'_agreement_beyond_0.05_eV": {"on_each_member's_sign": {"agree": 4, "disagree": 0}, "on_each_pair's_order": {"agree": 4, "disagree": 0, "too_close_to_tell": 2}}}, "top_over_the_element_eV": {"count": 4, "mean": {"r²SCAN": 2.2, "PBEsol": 1.62, "RPBE": 2.12}, "r²SCAN's_range": [3.37], "r²SCAN's_standard_error": 0.4, "methods'_agreement_beyond_0.05_eV": {"on_each_member's_sign": {"agree": 4, "disagree": 0}, "on_each_pair's_order": {"agree": 5, "disagree": 0, "too_close_to_tell": 1}}}}, "voids": [{"cell": 1, "solution_energy_eV": {"r²SCAN": 0.28, "PBEsol": 0.01, "RPBE": 0.3}, "barrier_eV": {"r²SCAN": 3.09, "PBEsol": 2.99, "RPBE": 2.88}, "top_over_the_element_eV": {"r²SCAN": 3.37, "PBEsol": 3.0, "RPBE": 3.18}, "end_over_start_eV": {"r²SCAN": 2.69, "PBEsol": 2.72, "RPBE": 2.47}, "log10_of_the_hop's_rate_per_s": {"100 °C": {"r²SCAN": -28.9, "PBEsol": -27.5, "RPBE": -26.0, "spread": 2.9}, "400 °C": {"r²SCAN": -10.0, "PBEsol": -9.2, "RPBE": -8.4, "spread": 1.6}}, "in_r²SCAN": {"start's_distance_from_the_void_Å": 0.6, "at_the_start": {"neighbours": {"N": {"count": 5, "shortest_Å": 2.02, "mean_Å": 2.13}, "Ti": {"count": 11, "shortest_Å": 2.56, "mean_Å": 3.02}}, "charge_e": 1.49, "volume_Å³": 12.8, "moment_μB": 0.0}, "host_atoms_displaced_over_1_Å_at_the_start": {"N": 1}, "rise_in_the_cell's_pressure_on_insertion_GPa": 2.34, "estimated_change_at_a_relaxed_volume_eV": {"solution_energy": -0.11, "barrier": -0.05}, "at_the_top": {"neighbours": {"N": {"count": 5, "shortest_Å": 1.97, "mean_Å": 2.26}, "Ti": {"count": 9, "shortest_Å": 2.55, "mean_Å": 2.97}}, "charge_e": 1.5, "volume_Å³": 13.8, "moment_μB": 0.0, "atoms_near": "N -1.88 -0.15 -0.56; N 1.85 -0.78 -0.12; N 0.50 0.75 -1.96; N -0.13 2.32 0.29; Ti 2.05 1.49 0.28; Ti -1.16 1.44 1.79; N -0.34 -2.43 -1.38; Ti 1.22 -1.08 -2.31; N -1.49 -0.41 2.41; Ti -1.59 -2.39 0.32; Ti -1.10 2.11 -1.67; Ti -1.50 -0.83 -2.36; Ti 1.32 -2.79 0.07; N -0.03 -2.65 1.62; Ti -3.18 -0.27 1.07; Ti 3.01 -1.11 1.61"}, "moving_most_across_the_top": "N, 2.0 Å from the guest", "at_the_end": {"neighbours": {"N": {"count": 5, "shortest_Å": 1.9, "mean_Å": 2.16}, "Ti": {"count": 8, "shortest_Å": 2.59, "mean_Å": 2.88}}, "charge_e": 1.47, "volume_Å³": 13.4, "moment_μB": 0.0}, "jump_Å": 1.95, "neighbours_left_behind": 8, "other_atoms_that_moved_over_1_Å": ["N 1.1"], "band": [[0.0, 0.0], [0.0, 0.45], [0.2, 0.16], [0.6, 0.47], [0.9, 0.84], [1.4, 2.16], [1.6, 3.11], [1.9, 2.99], [2.0, 2.82], [1.9, 2.68]], "other_bands'_tops_eV": ["3.11", "3.34", "5.02 (unfinished)", "5.30 (unfinished)"], "moved_with_spin": false, "rise_in_the_cell's_pressure_from_start_to_top_GPa": 0.45}}, {"cell": 1, "doubts": ["Some of these results are doubtful; see the notes after them."], "solution_energy_eV": {"PBEsol": -0.5, "RPBE": 0.3}, "barrier_eV": {"PBEsol": 1.72, "RPBE": 1.57}, "top_over_the_element_eV": {"PBEsol": 1.22, "RPBE": 1.87}, "end_over_start_eV": {"PBEsol": 1.23, "RPBE": 0.83}, "log10_of_the_hop's_rate_per_s": {"100 °C": {"r²SCAN": -11.6, "PBEsol": -10.3, "RPBE": -8.4, "spread": 3.2}, "400 °C": {"r²SCAN": -0.4, "PBEsol": 0.3, "RPBE": 1.4, "spread": 1.8}}, "host_settled_in_another_run_by_eV": {"r²SCAN": 0.82}, "in_r²SCAN": {"start's_distance_from_the_void_Å": 1.2, "at_the_start": {"neighbours": {"N": {"count": 6, "shortest_Å": 2.05, "mean_Å": 2.2}, "Ti": {"count": 9, "shortest_Å": 2.75, "mean_Å": 2.95}}, "charge_e": 2.02, "volume_Å³": 11.2, "moment_μB": 0.0}, "host_atoms_displaced_over_1_Å_at_the_start": {"N": 2, "Ti": 3}, "rise_in_the_cell's_pressure_on_insertion_GPa": 0.43, "estimated_change_at_a_relaxed_volume_eV": {"solution_energy": 0.0, "barrier": -0.02}, "at_the_top": {"neighbours": {"N": {"count": 6, "shortest_Å": 1.94, "mean_Å": 2.23}, "Ti": {"count": 13, "shortest_Å": 2.61, "mean_Å": 3.3}}, "charge_e": 2.15, "volume_Å³": 11.4, "moment_μB": 0.0, "atoms_near": "N -0.93 -1.37 -1.01; N 1.23 0.52 1.63; N 1.17 0.98 -1.51; N -1.85 0.95 0.70; N -0.65 -1.42 1.85; N 2.02 -1.47 -0.59; Ti -0.70 0.78 2.39; Ti 0.73 -1.18 -2.35; Ti 1.93 2.14 0.33; Ti 2.80 -0.65 1.12; N -1.76 1.49 -2.17; Ti -2.29 -2.08 0.84; N 0.22 3.35 0.22; Ti 2.96 0.11 -1.67; Ti -2.20 -0.50 -2.56; Ti -0.08 1.39 -3.14; Ti 1.01 -1.18 3.09; Ti -1.54 2.93 1.11"}, "moving_most_across_the_top": "the guest", "at_the_end": {"neighbours": {"N": {"count": 5, "shortest_Å": 1.93, "mean_Å": 2.1}, "Ti": {"count": 10, "shortest_Å": 2.67, "mean_Å": 3.04}}, "charge_e": 1.86, "volume_Å³": 12.5, "moment_μB": 0.0}, "jump_Å": 2.41, "neighbours_left_behind": 9, "other_atoms_that_moved_over_1_Å": [], "band": [[0.0, 0.0], [0.1, 0.05], [0.1, 0.19], [0.3, 0.77], [0.7, 1.6], [1.1, 1.82], [1.4, 1.72], [1.7, 1.67], [2.0, 1.56], [2.3, 1.22], [2.4, 1.12]], "other_bands'_tops_eV": ["3.23", "3.66", "0.17 (unfinished)"], "moved_with_spin": false, "rise_in_the_cell's_pressure_from_start_to_top_GPa": 0.87}, "notes_on_the_results": {"doubts": ["Another band, which didn't settle, lay lower."]}}, {"cell": 2, "solution_energy_eV": {"r²SCAN": -0.3, "PBEsol": -0.74, "RPBE": -0.06}, "end_over_start_eV": {"PBEsol": 1.58, "RPBE": 1.41}, "log10_of_the_hop's_rate_per_s": {"100 °C": {"r²SCAN": -12.2, "PBEsol": -10.6, "RPBE": -8.5, "spread": 3.7}, "400 °C": {"r²SCAN": -0.7, "PBEsol": 0.1, "RPBE": 1.3, "spread": 2.0}}, "host_settled_by_eV": {"r²SCAN": 0.24}, "in_r²SCAN": {"start's_distance_from_the_void_Å": 0.6, "at_the_start": {"neighbours": {"N": {"count": 5, "shortest_Å": 2.03, "mean_Å": 2.22}, "Ti": {"count": 12, "shortest_Å": 2.66, "mean_Å": 3.11}}, "charge_e": 1.28, "volume_Å³": 15.1, "moment_μB": 0.0, "cell's_moment_μB": 0.4}, "host_atoms_displaced_over_1_Å_at_the_start": {}, "rise_in_the_cell's_pressure_on_insertion_GPa": 0.43, "estimated_change_at_a_relaxed_volume_eV": {"solution_energy": -0.01, "barrier": -0.06}, "at_the_top": {"neighbours": {"N": {"count": 6, "shortest_Å": 2.08, "mean_Å": 2.29}, "Ti": {"count": 9, "shortest_Å": 2.65, "mean_Å": 2.95}}, "charge_e": 1.62, "volume_Å³": 13.4, "moment_μB": 0.0, "atoms_near": "N -0.49 1.93 -0.63; N -1.92 -0.57 0.58; N 0.25 -0.03 2.16; N 1.07 0.00 -2.03; N 0.47 -2.35 0.27; Ti 1.75 -1.35 1.47; Ti -1.93 1.67 0.83; N 2.35 0.89 0.95; Ti -1.45 -2.38 -0.42; Ti 2.67 0.50 -0.89; Ti 1.60 -1.87 -1.48; Ti 0.65 1.94 -2.18; Ti 1.13 1.91 2.05; Ti -1.51 -0.91 2.60; N 3.12 -1.40 -0.14; Ti -3.38 -0.41 -0.82"}, "moving_most_across_the_top": "N, 2.7 Å from the guest", "at_the_end": {"neighbours": {"N": {"count": 6, "shortest_Å": 2.1, "mean_Å": 2.25}, "Ti": {"count": 10, "shortest_Å": 2.66, "mean_Å": 3.05}}, "charge_e": 1.69, "volume_Å³": 13.0, "moment_μB": 0.0}, "jump_Å": 2.35, "neighbours_left_behind": 8, "other_atoms_that_moved_over_1_Å": ["Ti 1.2"], "band": [[0.0, 0.0], [0.2, 0.11], [0.2, 0.02], [0.4, 0.3], [0.7, 0.32], [0.7, 0.42], [0.8, 1.01], [1.4, 1.62], [1.9, 1.52], [2.3, 1.98], [2.4, 1.83]], "other_bands'_tops_eV": ["2.05", "3.29 (unfinished)", "3.36 (unfinished)"], "moved_with_spin": false, "rise_in_the_cell's_pressure_from_start_to_top_GPa": 0.96}}, {"cell": 2, "solution_energy_eV": {"r²SCAN": 0.4, "PBEsol": -0.15, "RPBE": 0.37}, "barrier_eV": {"PBEsol": 1.41, "RPBE": 1.53}, "top_over_the_element_eV": {"r²SCAN": 1.95, "PBEsol": 1.26, "RPBE": 1.89}, "end_over_start_eV": {"r²SCAN": 1.05, "PBEsol": 0.73, "RPBE": 0.99}, "log10_of_the_hop's_rate_per_s": {"100 °C": {"r²SCAN": -8.1, "PBEsol": -6.1, "RPBE": -7.7, "spread": 2.0}, "400 °C": {"r²SCAN": 1.5, "PBEsol": 2.6, "RPBE": 1.7, "spread": 1.1}}, "in_r²SCAN": {"start's_distance_from_the_void_Å": 1.7, "at_the_start": {"neighbours": {"N": {"count": 5, "shortest_Å": 2.04, "mean_Å": 2.1}, "Ti": {"count": 11, "shortest_Å": 2.77, "mean_Å": 3.02}}, "charge_e": 1.57, "volume_Å³": 12.6, "moment_μB": 0.0}, "host_atoms_displaced_over_1_Å_at_the_start": {"Ti": 1}, "rise_in_the_cell's_pressure_on_insertion_GPa": 2.25, "estimated_change_at_a_relaxed_volume_eV": {"solution_energy": -0.1, "barrier": 0.05}, "at_the_top": {"neighbours": {"N": {"count": 6, "shortest_Å": 2.02, "mean_Å": 2.18}, "Ti": {"count": 9, "shortest_Å": 2.73, "mean_Å": 3.0}}, "charge_e": 2.12, "volume_Å³": 11.6, "moment_μB": 0.0, "cell's_moment_μB": 1.0}, "moving_most_across_the_top": "Ti, 2.9 Å from the guest", "at_the_end": {"neighbours": {"N": {"count": 5, "shortest_Å": 2.03, "mean_Å": 2.1}, "Ti": {"count": 10, "shortest_Å": 2.59, "mean_Å": 3.04}}, "charge_e": 1.86, "volume_Å³": 12.3, "moment_μB": 0.0}, "jump_Å": 2.08, "neighbours_left_behind": 7, "other_atoms_that_moved_over_1_Å": ["Ti 2.1", "Ti 1.9", "N 1.3", "Ti 1.1"], "band": [[0.0, 0.0], [0.5, 0.71], [1.1, 1.09], [1.6, 1.44], [1.8, 0.89], [2.0, 1.2], [2.1, 0.94]], "band's_warnings": ["neb_end_point"], "other_bands'_tops_eV": ["6.47 (unfinished)", "4.21 (unfinished)"], "moved_with_spin": false, "rise_in_the_cell's_pressure_from_start_to_top_GPa": -0.68}}], "run_times": ["a search for paths on the learned potential PET-MAD-S 1.6 (121 atoms): 8,210 s on 16 vCPUs (AMD EPYC).", "r²SCAN relaxations and elastic bands in our DFT code, for a guest in a void, 8 runs (121 atoms): 414 to 3,148 s each on 16 vCPUs (AMD EPYC, AMD EPYC 9755, Intel Xeon, Intel Xeon 6975P-C).", "searches for saddles and their ends with a learned potential, and not DFT, 5 runs (121 atoms): 106 to 238 s each on one shared H100.", "searches for lower electronic states, and single points in r²SCAN, PBEsol and RPBE, in our DFT code, 2 runs (121 atoms): 3,881 to 7,416 s each on 16 vCPUs (Intel Xeon).", "r²SCAN relaxations and elastic bands in our DFT code, for a guest in a void, 2 runs (121 atoms): 67 to 111 s each on one H100.", "a search for paths on the learned potential PET-MAD-S 1.6 (121 atoms): 1,158 s on 4 vCPUs (Intel Xeon).", "searches for lower electronic states, and single points in r²SCAN, PBEsol and RPBE, in our DFT code, 3 runs (120 to 121 atoms): 45 to 125 s each on one H100.", "r²SCAN relaxation of an element's crystal in our DFT code (1 atoms): 11 s on 8 vCPUs (AMD EPYC).", "PBEsol relaxation of an element's crystal in our DFT code (1 atoms): 8 s on 8 vCPUs (AMD EPYC).", "RPBE relaxation of an element's crystal in our DFT code (1 atoms): 9 s on 8 vCPUs (AMD EPYC).", "searches for lower electronic states, and single points in r²SCAN, PBEsol and RPBE, in our DFT code, 2 runs (120 atoms): 33 to 42 s each on one H200."]}